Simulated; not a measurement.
{"material": "amorphous SiO₂/largely crystalline HfO₂ with an oxide layer of 50% Na and 50% Ti", "family": "dipole layers between amorphous silica and largely crystalline hafnia", "design": {"dopant": "Ti", "codopant": "Na", "share": 50}, "added_cations_1e14_per_cm2": {"Na": 3.63, "Ti": 3.63}, "method": "Learned potentials made this structure. NEP89 quenched the two films, and PET-MAD relaxed them, and then, with every mass set to 25 u, melted the middle of the stack at 5000 K, held it at 3200 K for 4.5 ps, cooled it to 1400 K in 9 ps and then to 100 K, and relaxed it. r²SCAN at 500 eV (PAW, Γ point, dipole correction) then relaxed it for up to 12 steps, towards 0.12 eV/Å. Atoms tagged 0 stayed where the potentials put them, and those tagged 2 moved as one body. The undoped stacks' and crystalline oxides' values were calculated beforehand in the DFT code, with the same PAW files. A threshold shift is the vacuum step of a blank, which is the same stack with a layer of HfO₂, less this stack's.", "check_against_measurements": "This method missed its check: for six elements, differences between mean shifts were 0.32 V off, where 0.25 was allowed and predicting no change gives 0.44. That supports a large change's direction, and not its size. The other quantities are unchecked. No measured shift was compared for Na. Measured with Ti alone, in other stacks: about +0.25 V for 1 nm of its oxide (Maeng et al., Applied Physics Letters 96, 082905, 2010).", "limits": "There is no silicon channel, gate metal or fixed charge, and the layer was put at the interface by hand. The potentials have no explicit long-range electrostatics. PET-MAD's energies favour large dipoles more than r²SCAN's do, so it probably exaggerates differences between layers. The slab's free faces can set its gap. The melt's height is fixed by an assumed volume for each oxide, which the added thickness mostly repeats.", "note": "This is one small glass. Its step scatters from glass to glass by 0.6 to 1.2 V, depending on the layer, so only the mean of many is a prediction. A state's shares are as the DFT code divides it among the atoms, and another division would give other shares.", "zero_of_the_shifts": "The blank only adds HfO₂ to HfO₂, which should shift nothing, yet its vacuum step lies 0.26 ± 0.05 V from that of the stack with no layer, for an unknown cause. So the zero of these shifts is unsure by about that much, and those from the blank were mostly more negative than the measured ones.", "threshold_shift_of_all_cells_V": {"mean": -0.97, "standard_error": 0.075, "cells": 127, "mean_from_the_stack_with_no_layer": -0.704}, "r2SCAN": {"vacuum_step_hafnia_less_silica_eV": -0.625, "slab_gap_eV": 2.696, "highest_filled_state_shares": {"O": 0.93, "Si": 0.0, "Hf": 0.04, "Na": 0.0, "Ti": 0.02}, "lowest_empty_state_shares": {"O": 0.17, "Si": 0.01, "Hf": 0.02, "Na": 0.0, "Ti": 0.79}, "threshold_shift_V": -0.741, "largest_force_left_eV_per_angstrom": 0.081, "dopants": {"Na": {"effective_coordination_number": 3.9, "oxygen_bond_angstrom": 2.388, "share_of_its_oxygens_on_Si": 0.53, "share_of_its_oxygens_on_Hf": 0.71}, "Ti": {"effective_coordination_number": 4.65, "oxygen_bond_angstrom": 1.907, "share_of_its_oxygens_on_Si": 0.28, "share_of_its_oxygens_on_Hf": 0.83}}, "Si_O_Si_bridges": 43, "oxygens_on_one_Si": 10, "O_O_bonds": 0}, "structure_from_the_learned_potentials": {"cell_angstrom": [10.5, 10.5, 29.0], "elements": "O O O O O Si Si O Si Si Si Si O O O O O O Si O O O Si O Si Si O Si Si O O O O O O Si O O O O Si O O O O Si Si Si O O O Si Si Si O O O O O O O Si O O O Si O O Si Si O O Hf O O O Hf Hf O O O O Hf O O Hf O O Hf O Hf O O O Hf O O O O O Hf Hf O O O O O O O Hf O O O O O O O Hf Hf Hf Hf O O O O O Hf O O Hf Hf O O Hf Hf O O Hf Hf O Hf Hf O O Na Ti O Na O O O O Ti O Ti O O Na O Ti O Na", "tags": "000111011101001011000011101100111010001100010100101011000010011110001111122112112121112111222211122221122222211211121122211122222212112112111221111111111111111111", "positions_angstrom": [[0.65, 7.372, 8.86], [7.923, 1.244, 9.088], [8.606, 9.774, 6.075], [2.537, 2.558, 13.305], [2.781, 6.455, 11.31], [7.984, 6.712, 10.205], [7.054, 9.508, 6.518], [6.708, 6.937, 11.142], [8.079, 2.845, 9.481], [6.453, 6.554, 12.702], [3.577, 5.791, 7.45], [3.659, 7.446, 12.263], [9.646, 9.429, 8.383], [1.666, 3.479, 5.523], [9.038, 7.936, 10.38], [0.365, 2.667, 7.621], [0.286, 3.851, 12.263], [0.72, 5.16, 10.117], [6.63, 6.561, 7.253], [2.725, 1.775, 7.145], [2.504, 6.864, 6.851], [7.392, 6.573, 8.698], [1.798, 1.921, 14.669], [3.146, 0.185, 11.163], [6.845, 3.444, 12.318], [6.426, 0.661, 8.826], [5.541, 0.303, 10.123], [10.043, 4.402, 10.881], [10.016, 9.482, 6.815], [9.395, 3.806, 5.751], [9.513, 3.02, 10.213], [8.789, 5.411, 10.804], [4.446, 8.573, 11.403], [0.58, 0.2, 6.632], [5.538, 2.84, 13.056], [1.262, 1.297, 7.635], [8.175, 3.65, 8.064], [7.003, 2.709, 5.824], [6.967, 3.279, 10.64], [2.656, 3.799, 11.047], [0.353, 3.848, 6.475], [1.536, 0.612, 9.063], [5.041, 6.431, 7.542], [2.395, 9.834, 17.608], [3.737, 4.37, 6.705], [2.077, 7.888, 14.89], [5.783, 1.675, 6.134], [3.136, 2.977, 6.139], [7.964, 2.493, 13.033], [4.432, 2.27, 5.406], [0.743, 8.768, 15.205], [7.929, 3.869, 6.477], [2.315, 5.25, 10.349], [1.653, 0.266, 10.609], [6.676, 9.743, 8.091], [6.801, 7.912, 6.348], [5.627, 1.62, 7.768], [6.175, 0.134, 5.692], [4.816, 6.495, 12.955], [0.434, 5.36, 7.091], [0.163, 8.031, 6.398], [10.296, 8.56, 9.59], [0.658, 9.448, 10.693], [6.961, 5.002, 12.843], [2.664, 8.098, 13.357], [0.928, 6.899, 7.304], [2.892, 5.455, 8.882], [7.207, 5.324, 6.366], [4.7, 10.198, 11.393], [1.663, 2.93, 12.009], [1.029, 1.556, 11.381], [8.226, 1.118, 18.046], [10.013, 2.497, 18.239], [1.436, 0.103, 21.581], [10.181, 8.208, 23.591], [6.637, 6.13, 19.87], [6.591, 7.514, 18.094], [3.184, 1.519, 22.064], [4.894, 9.068, 17.846], [10.179, 3.971, 19.782], [6.685, 0.149, 23.535], [1.508, 1.807, 18.256], [10.182, 6.768, 22.067], [5.62, 10.145, 15.344], [4.778, 1.055, 17.691], [8.594, 5.285, 19.443], [4.932, 7.882, 21.777], [3.159, 9.182, 19.835], [1.524, 0.027, 19.364], [6.564, 1.195, 19.915], [4.933, 9.356, 23.166], [8.444, 5.354, 21.581], [3.183, 0.15, 23.537], [8.43, 7.88, 21.779], [3.395, 2.554, 18.115], [3.383, 1.273, 19.895], [3.298, 4.039, 16.656], [6.679, 8.208, 23.594], [4.933, 2.634, 21.774], [6.684, 5.398, 23.536], [4.933, 4.105, 23.164], [1.268, 5.27, 19.417], [5.462, 0.158, 12.714], [10.186, 5.399, 23.541], [3.183, 5.4, 23.539], [3.184, 8.21, 23.591], [8.444, 0.102, 21.581], [1.435, 5.352, 21.582], [10.185, 0.148, 23.539], [9.881, 10.344, 15.381], [8.121, 3.642, 18.185], [8.433, 2.631, 21.779], [1.753, 6.487, 17.753], [4.789, 6.509, 18.068], [10.124, 1.29, 19.938], [1.432, 7.881, 21.78], [1.855, 6.266, 15.053], [3.194, 7.882, 18.252], [3.182, 6.77, 22.066], [6.681, 6.769, 22.067], [1.433, 9.355, 23.166], [2.97, 4.024, 19.445], [6.932, 9.084, 19.358], [2.95, 1.135, 15.554], [4.938, 0.106, 21.581], [10.185, 2.958, 23.588], [8.434, 9.354, 23.166], [6.681, 2.96, 23.59], [1.436, 2.631, 21.777], [1.436, 4.104, 23.166], [8.543, 10.329, 19.507], [3.185, 2.959, 23.59], [10.297, 9.46, 19.0], [4.723, 5.144, 19.516], [6.682, 1.521, 22.065], [10.204, 6.528, 19.93], [5.376, 3.48, 18.545], [8.436, 4.104, 23.165], [4.982, 10.411, 19.476], [10.053, 1.453, 16.448], [6.463, 1.253, 14.129], [10.184, 1.518, 22.064], [4.934, 5.355, 21.58], [0.524, 4.308, 17.56], [9.47, 3.129, 14.669], [1.754, 4.843, 16.281], [6.345, 7.551, 16.122], [9.449, 0.975, 12.262], [8.178, 0.085, 14.215], [3.107, 6.515, 19.96], [1.212, 3.353, 15.228], [3.312, 8.366, 15.883], [6.791, 2.341, 17.786], [8.533, 9.031, 16.241], [3.942, 10.156, 16.384], [0.593, 0.987, 14.096], [8.323, 6.566, 17.96], [4.165, 4.298, 14.075], [6.658, 2.267, 15.982], [7.074, 8.778, 15.134], [7.176, 7.657, 13.612], [10.182, 7.731, 17.456]]}, "structure_after_r2SCAN": {"cell_angstrom": [10.5, 10.5, 29.0], "elements": "O O O O O Si Si O Si Si Si Si O O O O O O Si O O O Si O Si Si O Si Si O O O O O O Si O O O O Si O O O O Si Si Si O O O Si Si Si O O O O O O O Si O O O Si O O Si Si O O Hf O O O Hf Hf O O O O Hf O O Hf O O Hf O Hf O O O Hf O O O O O Hf Hf O O O O O O O Hf O O O O O O O Hf Hf Hf Hf O O O O O Hf O O Hf Hf O O Hf Hf O O Hf Hf O Hf Hf O O Na Ti O Na O O O O Ti O Ti O O Na O Ti O Na", "tags": "000111011101001011000011101100111010001100010100101011000010011110001111122112112121112111222211122221122222211211121122211122222212112112111221111111111111111111", "positions_angstrom": [[0.65, 7.372, 8.86], [7.923, 1.244, 9.088], [8.606, 9.774, 6.075], [2.421, 2.468, 13.31], [2.704, 6.36, 11.288], [7.96, 6.697, 10.208], [7.054, 9.508, 6.518], [6.647, 6.884, 11.099], [8.048, 2.844, 9.474], [6.365, 6.481, 12.646], [3.577, 5.791, 7.45], [3.562, 7.4, 12.182], [9.646, 9.429, 8.383], [1.666, 3.479, 5.523], [9.009, 7.923, 10.373], [0.365, 2.667, 7.621], [0.267, 3.865, 12.232], [0.684, 5.087, 10.028], [6.63, 6.561, 7.253], [2.725, 1.775, 7.145], [2.504, 6.864, 6.851], [7.392, 6.573, 8.698], [1.572, 1.799, 14.594], [3.087, 0.188, 11.142], [6.717, 3.368, 12.262], [6.426, 0.661, 8.826], [5.5, 0.272, 10.084], [10.017, 4.388, 10.861], [10.016, 9.482, 6.815], [9.395, 3.806, 5.751], [9.462, 3.005, 10.224], [8.769, 5.406, 10.812], [4.306, 8.507, 11.252], [0.58, 0.2, 6.632], [5.394, 2.738, 12.945], [1.262, 1.297, 7.635], [8.175, 3.65, 8.064], [7.003, 2.709, 5.824], [6.893, 3.258, 10.585], [2.613, 3.719, 11.004], [0.353, 3.848, 6.475], [1.536, 0.612, 9.063], [5.041, 6.431, 7.542], [2.063, 9.632, 17.387], [3.737, 4.37, 6.705], [1.818, 7.693, 14.691], [5.783, 1.675, 6.134], [3.136, 2.977, 6.139], [7.824, 2.416, 12.988], [4.432, 2.27, 5.406], [0.468, 8.538, 14.984], [7.929, 3.869, 6.477], [2.271, 5.17, 10.315], [1.592, 0.259, 10.608], [6.676, 9.743, 8.091], [6.801, 7.912, 6.348], [5.627, 1.62, 7.768], [6.175, 0.134, 5.692], [4.743, 6.521, 12.914], [0.434, 5.36, 7.091], [0.163, 8.031, 6.398], [10.272, 8.542, 9.59], [0.618, 9.434, 10.686], [6.818, 4.919, 12.798], [2.514, 8.042, 13.229], [0.928, 6.899, 7.304], [2.892, 5.455, 8.882], [7.207, 5.324, 6.366], [4.608, 10.121, 11.297], [1.605, 2.9, 11.995], [0.946, 1.541, 11.36], [7.866, 0.851, 17.855], [9.624, 2.244, 18.057], [1.025, -0.206, 21.345], [9.769, 7.9, 23.355], [6.229, 5.846, 19.641], [6.194, 7.231, 17.91], [2.772, 1.211, 21.828], [4.534, 8.817, 17.645], [9.794, 3.691, 19.573], [6.274, -0.159, 23.3], [1.093, 1.562, 18.06], [9.77, 6.46, 21.832], [5.349, 9.992, 15.21], [4.464, 0.785, 17.507], [8.196, 5.015, 19.221], [4.521, 7.574, 21.541], [2.766, 8.894, 19.608], [1.151, -0.235, 19.134], [6.155, 0.948, 19.675], [4.522, 9.047, 22.93], [8.032, 5.046, 21.346], [2.771, -0.158, 23.301], [8.018, 7.572, 21.544], [2.985, 2.254, 17.796], [2.986, 0.996, 19.641], [2.932, 3.881, 16.449], [6.268, 7.9, 23.358], [4.521, 2.325, 21.538], [6.273, 5.09, 23.3], [4.522, 3.797, 22.929], [0.87, 5.0, 19.174], [5.352, 0.004, 12.64], [9.774, 5.091, 23.305], [2.772, 5.092, 23.303], [2.772, 7.902, 23.356], [8.033, -0.206, 21.346], [1.024, 5.044, 21.346], [9.774, -0.16, 23.303], [9.65, 10.17, 15.189], [7.71, 3.367, 18.027], [8.022, 2.323, 21.543], [1.362, 6.252, 17.494], [4.391, 6.24, 17.828], [9.73, 0.986, 19.72], [1.021, 7.572, 21.545], [1.6, 6.069, 14.786], [2.807, 7.626, 18.006], [2.77, 6.462, 21.83], [6.269, 6.461, 21.832], [1.022, 9.047, 22.931], [2.545, 3.744, 19.136], [6.56, 8.809, 19.145], [2.69, 1.14, 15.62], [4.526, -0.202, 21.345], [9.773, 2.65, 23.353], [8.022, 9.046, 22.93], [6.27, 2.651, 23.354], [1.024, 2.323, 21.541], [1.024, 3.796, 22.93], [8.198, 10.021, 19.268], [2.774, 2.65, 23.355], [9.943, 9.169, 18.747], [4.286, 4.86, 19.276], [6.271, 1.213, 21.83], [9.797, 6.251, 19.689], [4.953, 3.197, 18.331], [8.025, 3.796, 22.93], [4.587, 10.142, 19.277], [9.666, 1.3, 16.218], [6.293, 1.139, 14.015], [9.773, 1.209, 21.829], [4.523, 5.047, 21.344], [0.097, 4.118, 17.333], [9.083, 3.097, 14.789], [1.391, 4.689, 16.07], [6.048, 7.404, 15.936], [9.35, 0.957, 12.182], [7.972, -0.054, 14.059], [2.693, 6.228, 19.716], [0.832, 3.176, 15.065], [3.017, 8.113, 15.745], [6.395, 2.06, 17.675], [8.3, 8.879, 16.107], [3.708, 9.926, 16.229], [0.502, 0.742, 13.992], [7.912, 6.28, 17.721], [4.124, 4.134, 14.288], [6.304, 2.085, 15.847], [6.855, 8.646, 15.024], [7.164, 7.534, 13.546], [9.789, 7.432, 17.211]]}, "run_times": ["melt and quench of 2 cells with the learned potential PET-MAD, 64 runs (162 atoms): 1,758 to 5,861 s each on 4 vCPUs (AMD EPYC, Intel Xeon).", "r²SCAN relaxation, 127 runs (162 atoms): 90 to 885 s each on 16 vCPUs (AMD EPYC, Intel Xeon).", "HSE06 single point, 4 runs (162 atoms): 445 to 780 s each on 16 vCPUs (AMD EPYC, Intel Xeon)."]}